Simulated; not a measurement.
{"formula": "BaCo2Cl6", "space_group": "C2/c", "property": "magnetic ground state among collinear orders", "method": {"name": "r²SCAN+U+rVV10 (U = 2.3 eV on Co)", "program": "dft", "known_error": "On oxides and halides with a U in our tests, it told rightly whether a magnet has a net moment or is an antiferromagnet in 158 of 184, missed measured ordered moments by 0.3 μB on average, and gave an order to 10 of 11 that really have none. Its competing phases and elements may have used any of our builds. Put on one zero, their energies agreed within 0.13 meV per atom in nine of ten, but about one magnetic run in fifty ended in another state."}, "notes": ["The moments are spins alone, and a site's is that within a sphere whose radius is about 0.4 of its atom's shortest bond.", "A label such as Cl1 counts that element's sites, in the structure's order.", "In our tests on five chlorides and bromides, the gap in r²SCAN with a U was up to 1.5 eV too narrow."], "caution": "Some of these results are doubtful; see the notes after them.", "values": {"magnetic_order": "antiferromagnetic", "kind_of_order_is_decided_in_this_method": true, "net_moment_μB_per_formula_unit": 0.0, "site_moments_μB": {"Co": [2.57, -2.57], "Cl1": [0.04, -0.04], "Cl2": [0.06, -0.06]}, "list_of_orders": [{"order": "the ground state's order (spins opposed in all of the Co–Co pairs at 3.75 Å, all at 5.28 Å and all at 5.49 Å)", "energy_meV_per_magnetic_atom": -8.2}, {"order": "spins opposed in all of the Co–Co pairs at 3.75 Å, all at 5.28 Å and none at 5.49 Å", "energy_meV_per_magnetic_atom": -7.9}, {"order": "spins opposed in all of the Co–Co pairs at 3.75 Å, none at 5.28 Å and all at 5.49 Å", "energy_meV_per_magnetic_atom": -7.8}, {"order": "spins opposed in all of the Co–Co pairs at 3.75 Å, none at 5.28 Å and none at 5.49 Å", "energy_meV_per_magnetic_atom": -7.7}, {"order": "parallel spins", "energy_meV_per_magnetic_atom": 0}]}, "structure": {"cell": {"a": 13.507, "b": 11.293, "c": 6.893, "beta": 110.05}, "sites": [["Ba", "4e", 0, 0.17, 0.25], ["Co", "8f", 0.1963, 0.4349, 0.2025], ["Cl", "8f", 0.1261, 0.0502, 0.6654], ["Cl", "8f", 0.1212, 0.2838, -0.0017], ["Cl", "8f", 0.1426, 0.4009, 0.4865]], "relaxed_in": "r²SCAN+U+rVV10 (U = 2.3 eV on Co)", "starting_structure": "a calculated one from the Alexandria database"}, "ground_state": {"method": "r²SCAN+U+rVV10", "program": "dft", "energy_above_hull_meV_per_atom": 94}, "notes_on_the_results": {"notes": ["By their coarse meshes of k-points, the list's energies can be several meV off.", "The crystal's relaxation moved far from the starting structure.", "Spins are opposed in all of the Co–Co pairs at 3.75 Å and in all at 5.28 Å. The spins form alternating (010) layers, 1.5 to 4.2 Å apart.", "This is the lowest state found from 16 collinear starts. The list's distances and energies, per Co, are from rougher runs with fewer k-points, on the structure relaxed from parallel spins. With the full k-points, and relaxed only where that promised a gain, this state lies 8.2 meV per Co below parallel spins. Relaxing this order promised next to no gain, so its structure is the one to which the parallel start relaxed. The list leaves out further states, from −4.3 up.", "The electrons with a U may settle in several states, and this is the lowest that a search found in this cell."]}}